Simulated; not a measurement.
{"formula": "Zn8Se7S", "space_group": "F-43m", "property": "lattice thermal conductivity", "of": {"temperature_K": 300}, "method": {"name": "the phonons' Boltzmann equation with three-phonon, four-phonon and isotope scattering, and wave-like tunnelling between branches, on forces from r²SCAN", "program": "The DFT code, phono3py 4.13 and FourPhonon 1.3, with our own scripts for the force constants", "known_error": "In our test of r²SCAN near 300 K on 44 crystals that are bonded in three dimensions, it lay typically 13% above single crystals' measured values and 50% above polycrystals', and one in ten was off by a factor of 2."}, "notes": ["The conductivity is the ordered model's. Scattering by disorder is left out, so the disordered alloy's may be several times lower, above all where it mixes unlike masses.", "The conductivity is a mean over directions, for the perfect lattice as it is at 0 K, whether or not that survives to this temperature.", "The force constants were fitted to the forces in 54 randomly displaced supercells, with Born charges found by perturbation theory with r²SCAN.", "The strongest bonds set the cubic forces' share, which says little of a loosely held atom.", "The carriers' medians are weighted by the heat that each mode carries, and that of the free path needn't be the product of the other two. These medians follow whichever modes still carry the heat, so more scattering can raise them.", "Branches are counted from the lowest at each wavevector.", "The phonons' mesh has 343 wavevectors, and a listed mode's share of the heat is that of all its equivalent wavevectors together. The modes nearest Γ also stand for the longer waves that the mesh misses, so their shares, and those of the lowest frequencies, depend on the mesh.", "Tunnelling between branches is in the conductivity, and is left out of the shares of the heat and of the medians. Tunnelling isn't calculated again for any figure in grains, with one isotope or without four-phonon scattering.", "The grains' walls are taken to scatter every phonon.", "This cell is nearly made up of copies of a smaller one, whose branches it folds together, so tunnelling's share isn't settled. In our test, on structures that a learned potential relaxed and with its forces, practically pure MgO, Si and AlN in cells of 16 to 64 atoms got 11 to 25% less conductivity than in their own cells, and up to 22% of it counted as tunnelling, against under 1%.", "Wavevectors q are in the reciprocal axes of the conventional cell.", "The remaining notes are on the crystal's structure and ground state.", "The gap in r²SCAN is typically 20 to 30% too narrow, by our tests."], "structure": {"cell": {"a": 11.264}, "sites": [["Zn", "16e", 0.1252, 0.1252, 0.1252], ["Zn", "16e", 0.6216, 0.6216, 0.6216], ["Se", "4a", 0, 0, 0], ["Se", "24g", 0.5006, 0.25, 0.25], ["S", "4b", 0.5, 0.5, 0.5]], "relaxed_in": "r²SCAN", "starting_structure": "an ordered model of a disordered alloy, made by putting other elements into a structure from the Materials Project or the Crystallography Open Database and relaxing it with the learned potential PET-OMat"}, "values": {"conductivity_W_per_m_K": 15, "isotopically_pure_conductivity_W_per_m_K": 15, "conductivity_in_100_nm_grains_W_per_m_K": 6.4, "lattice_thermal_diffusivity_mm2_per_s": 8.3, "isochoric_heat_capacity_MJ_per_m3_K": 1.75, "heat_carriers": {"median_free_path_nm": 190, "median_speed_km_per_s": 2.2, "median_lifetime_ps": 66, "percent_of_heat_capacity_that_carries_half_the_heat": 0.99}, "frequency_below_which_heat_is_carried_cm-1": {"50%": 38, "90%": 91}, "percent_of_heat_by_frequency_cm-1": {"0 to 20": 10, "20 to 40": 41, "40 to 60": 21, "60 to 80": 12, "80 to 100": 8, "100 to 120": 3, "over 120": 5}, "percent_of_heat_by_branch": {"1": 30, "2": 20, "3": 21, "4": 3, "5": 1, "6": 4, "7 to 48": 21}, "modes_that_carry_the_most_heat": [{"branch": 3, "at": "q = (2/7, 0, 0)", "equivalent_wavevectors": 6, "frequency_cm-1": 36, "speed_km_per_s": 4.2, "lifetime_ps": 180, "percent_of_heat": 7.7}, {"branch": 3, "at": "q = (1/7, 1/7, 1/7)", "equivalent_wavevectors": 8, "frequency_cm-1": 36, "speed_km_per_s": 4.8, "lifetime_ps": 78, "percent_of_heat": 6.4}, {"branch": 2, "at": "q = (1/7, 1/7, 1/7)", "equivalent_wavevectors": 8, "frequency_cm-1": 16, "speed_km_per_s": 2.1, "lifetime_ps": 340, "percent_of_heat": 5.2}, {"branch": 1, "at": "q = (1/7, 1/7, 1/7)", "equivalent_wavevectors": 8, "frequency_cm-1": 16, "speed_km_per_s": 2.1, "lifetime_ps": 340, "percent_of_heat": 5.2}, {"branch": 1, "at": "q = (3/7, 1/7, 1/7)", "equivalent_wavevectors": 24, "frequency_cm-1": 33, "speed_km_per_s": 2.5, "lifetime_ps": 99, "percent_of_heat": 4.5}, {"branch": 3, "at": "q = (2/7, 2/7, 0)", "equivalent_wavevectors": 12, "frequency_cm-1": 54, "speed_km_per_s": 4.2, "lifetime_ps": 56, "percent_of_heat": 3.9}, {"branch": 2, "at": "q = (3/7, 1/7, 1/7)", "equivalent_wavevectors": 24, "frequency_cm-1": 34, "speed_km_per_s": 2.2, "lifetime_ps": 93, "percent_of_heat": 3.4}, {"branch": 6, "at": "q = (3/7, 1/7, 1/7)", "equivalent_wavevectors": 24, "frequency_cm-1": 62, "speed_km_per_s": 3.8, "lifetime_ps": 31, "percent_of_heat": 3.3}], "heat_capacity_weighted_anharmonic_linewidth_percent_of_frequency": 1.2, "cubic_forces_at_classical_thermal_displacements_percent_of_harmonic": 21, "four_phonon_percent_of_heat_carrying_phonons_scattering": 13, "tunnelling_percent_of_conductivity": null}, "ground_state": {"method": "r²SCAN", "program": "dft", "energy_above_hull_meV_per_atom": 5, "magnetic_order": "none"}, "notes_on_the_results": {"notes": ["The conductivity would be 16% higher without four-phonon scattering, and 1% lower in the relaxation-time approximation.", "Our own correction for the longest sound waves, which phono3py's mesh samples poorly, gives 15% of the conductivity.", "A separate calculation of its harmonic spectrum, by frozen waves, found no imaginary mode at its own wavevectors."]}, "run_times": {"this_property": ["Drawing of randomly displaced supercells: 2 s on 4 vCPUs (AMD EPYC).", "r²SCAN single point, 6 runs (48 atoms, 4 k-points): 25 to 27 s each on 4 vCPUs (AMD EPYC), summing to 2.6 min.", "r²SCAN single point, 52 runs: from 12 s (64 atoms, 4 k-points) to 53 s (80 atoms, 12 k-points) on 16 vCPUs (AMD EPYC), summing to 18 min.", "r²SCAN DFPT permittivity and Born charges with their ground state (16 atoms, 4×4×4 k-mesh, 4×4×4 k-mesh for the density and further k-points of its own for the field's response): 32 s on 16 vCPUs (AMD EPYC).", "phono3py and FourPhonon, phonon Boltzmann transport with three-phonon scattering and randomly sampled four-phonon processes, after a fit of force constants to given forces (16 atoms, 343 three-phonon q-points): 46 s on 16 vCPUs (AMD EPYC).", "Together these used 5.3 vCPU-hours."]}}